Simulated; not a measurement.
{"step": "Ti(CH3CH(CH3)O)3* → Ti(CH3CH(CH3)O)2* + CH3CH(CH3)O*", "face": "TiN(100)", "about": "Part of a network of reactions for the thermal atomic layer deposition of TiN on itself. The slab was cut from the crystal at rev-vdW-DF2's lattice (a = 4.230 Å), and is 6.4 Å thick, with its lowest 50% of atoms held and N and Ti outermost. In rev-vdW-DF2 it had the lowest surface energy of 6 endings with the film's own formula, of 6 low-index faces that aren't polar, each in its smallest cell. In rev-vdW-DF2's tests of this slab with Cl, CO and an adatom, a finer k-mesh than the energies' moved an energy of adsorption by up to 0.03 eV (1.4%), a wider cell (where the site was the same) by 0.010 eV (0.5%), and more held layers by 0.12 eV (6.2%), where the percentages are of those energies' mean size. Its low work function can bring the program's warning of density in the vacuum, but 7.5 Å more vacuum moved the energies of NH₃, NH₂ and Br by under 0.001 eV (0.1% of their binding). Vibrations are taken on a rigid slab, so by the reduced mass the stretch of a bond to one of its N, other than H's, can be a quarter or more too low.", "method": "Plane-wave PAW DFT in our DFT code. rev-vdW-DF2 made the structures and vibrations, from starts that learned potentials proposed, and r²SCAN+rVV10, optB88-vdW and RPBE are single points on those structures. optB88-vdW is close kin to rev-vdW-DF2, so their agreement shows little, and RPBE has no dispersion, so it binds large fragments too weakly. A star marks what is adsorbed. Each fragment is alone in its cell on a clean face, where a film that grows is crowded and rough. Energies are electronic, with no zero-point energy unless they say so. The slab is Ti60N60, with its lowest 60 atoms held, in a cell of 1.34 nm² by 25 Å, with a dipole correction. Its k-mesh is 2×2 shifted for structures and 2×2 shifted for energies, which are extrapolated from a Gaussian smearing of 0.2 eV. Each energy had a search for lower electronic states. rev-vdW-DF2's also tested for a magnet, and the other methods have spin only where it found one. Wavenumbers are with the slab held still, so by the reduced mass the stretch of a bond to one of its atoms is too low, by up to about half where that atom is much the lighter. Reactants and products are each at their lowest found, and apart, from runs that aren't among those timed here. Atoms count as bonded within 1.22 times the sum of their covalent radii plus 0.1 Å, and hollows of different stacking aren't told apart.", "search": "The learned potential PET-MAD began 18 scans and 40 guesses with the bonds half made, and refined the lowest, which it also tried at 24 other places. Another learned potential climbed from 32 copies of the lowest tops. DFT tried 4 of the lowest paths, and a lower one may exist. Moves between sites and conformers are taken to be faster than the step. One calculator jumped between all these structures, which is the likely cause of any warning on its trajectory's energy.", "known_errors": ["Against 15 barriers of small molecules on Ru, Rh, Ir and NiAl, derived from measurements (three are those of functionals that match molecular beams, one of them RPBE), the mean absolute error was 0.41 eV (46% of the mean size) in rev-vdW-DF2, 0.50 (55%) in r²SCAN+rVV10, 0.35 (39%) in optB88-vdW and 0.16 (18%) in RPBE. On average rev-vdW-DF2 put the 7 from the gas 0.56 eV (77%) too low, the 5 splittings on the surface 0.29 eV (31%) too low and the 3 recombinations 0.28 eV (22%) too high. In rev-vdW-DF2, 29 differences between them of over 0.2 eV (0.87 on average) were 58% off, and 86% had the right sign. So rev-vdW-DF2 missed our pass mark (0.2 eV and 25%, with differences under 50% off and 85% right in sign). RPBE met it. Trends between faces are barely tested. No measured case had a halogen, a precursor or a large ligand, or was on Mo or a silicide.", "In all 26 whole reactions that were checked against tabulated enthalpies (of metal halides, carbonyls and RuO₄), all four methods put the way from the gaseous precursor to the film too far uphill, by a mean 1.6 to 1.9 eV a molecule (47% to 57% of the mean size). Their spread doesn't show this error, and how it's shared among the steps is unknown.", "A random 162 steps were searched again on PET-MAD alone, about three times as hard and from another seed. In rev-vdW-DF2 its top was over 0.1 eV lower (about 14% of a typical barrier) in 24, and that much higher in 11. Only 10 of the lower ones were converged saddles that lead to the products, and those were at most 0.5 eV lower.", "As a test of the program alone, VASP made r²SCAN+rVV10 single points on the same structures for 1099 steps of smaller fragments without spin. Its barriers differed from our DFT code's by a mean 0.004 eV (0.6% of their mean size), and by at most 0.03."], "outcome": "The top is a saddle that was converged on DFT's forces, with a negative curvature along its mode. DFT relaxations from its two sides gave the structures before and after it. Those could stop at 0.05 eV/Å, so either may be a shelf and no true minimum.", "top_above_the_reactants_eV": {"rev-vdW-DF2": 1.41, "r²SCAN+rVV10": 1.27, "optB88-vdW": 1.32, "RPBE": 1.92, "range": "0.65 eV, 44% of their mean size (0.14 eV without RPBE)"}, "reaction_energy_eV": {"rev-vdW-DF2": 0.85, "r²SCAN+rVV10": 0.7, "optB88-vdW": 0.82, "RPBE": 0.86, "range": "0.16 eV, 20% of their mean size (0.15 eV without RPBE)", "signs": "agree"}, "rates": {"about": "By transition-state theory, at kT/h over the highest in free energy of the top and the two sides, with no tunnelling, diffusion or count of equivalent paths. Where two fragments meet, a constant is per site, and is to be multiplied by both coverages. The adsorbate's atoms vibrate harmonically on a rigid slab, with imaginary modes and those under 50 cm⁻¹ raised to that, which understates the entropy of what is loosely bound.", "°C": [200, 300, 400], "forward": {"rev-vdW-DF2_zero_point_change_to_the_top_eV": -0.04, "rev-vdW-DF2_prefactor_over_the_top_at_300_°C_per_s": "2.2e+11", "log10_rate_constant_per_s": {"rev-vdW-DF2": [-3.3, -0.7, 1.1], "r²SCAN+rVV10": [-1.8, 0.5, 2.1], "optB88-vdW": [-2.3, 0.1, 1.8], "RPBE": [-8.7, -5.2, -2.8], "range": [6.9, 5.7, 4.9], "range_without_RPBE": [1.5, 1.2, 1.0]}}, "backward": {"rev-vdW-DF2_zero_point_change_to_the_top_eV": -0.01, "rev-vdW-DF2_prefactor_over_the_top_at_300_°C_per_s": "3.9e+11", "log10_rate_constant_per_s": {"rev-vdW-DF2": [5.8, 6.8, 7.5], "r²SCAN+rVV10": [5.6, 6.7, 7.4], "optB88-vdW": [6.4, 7.3, 8.0], "RPBE": [0.4, 2.4, 3.7], "range": [6.0, 4.9, 4.3], "range_without_RPBE": [0.8, 0.6, 0.6]}}}, "in_rev-vdW-DF2": {"apart": {"Ti(CH3CH(CH3)O)3*": "Ti to 1 N and 4 Ti; O to 1 Ti (×2)", "Ti(CH3CH(CH3)O)2*": "Ti to 1 N and 4 Ti; O to 1 Ti (×2)", "CH3CH(CH3)O*": "O to 1 Ti"}, "along_the_path": {"before": {"eV_against_the_top_on_the_structures_mesh": -1.36, "parting_Ti1–O23_Å": 1.91, "bonded": "Ti to 1 N and 4 Ti; O to 1 Ti (×3)"}, "top": {"eV_against_the_top_on_the_structures_mesh": 0.0, "parting_Ti1–O23_Å": 3.27, "bonded": "Ti to 1 N and 4 Ti; O to 1 Ti (×3)"}, "after": {"eV_against_the_top_on_the_structures_mesh": -0.65, "parting_Ti1–O23_Å": 4.75, "bonded": "Ti to 1 N and 4 Ti; O to 1 Ti (×3)"}}, "at_the_top": {"bonds_to_the_slab_Å": {"Ti1–N(s)": [1.87], "Ti1–Ti(s)": [2.88, 2.89, 2.9, 2.98], "O12–Ti(s)": [2.16], "O23–Ti(s)": [2.15], "O34–Ti(s)": [2.2]}, "own_bonds_Å": {"C2–C6": 1.52, "C6–C8": 1.53, "Ti1–O12": 1.93, "C6–O12": 1.43, "C13–C17": 1.53, "C17–C19": 1.53, "C17–O23": 1.41, "C24–C28": 1.53, "C28–C30": 1.53, "Ti1–O34": 1.93, "C28–O34": 1.43}, "bader_charge_e": -0.73, "bader_charges_e": {"Ti1": 1.37, "C2": 0.02, "C6": 0.53, "C8": -0.01, "O12": -1.18, "C13": 0.01, "C17": 0.57, "C19": 0.01, "O23": -1.14, "C24": 0.01, "C28": 0.53, "C30": 0.02, "O34": -1.19}, "work_function_eV": {"clean": 3.18, "with_it": 2.79}, "d_band_centre_of_the_bonded_atoms_when_clean_eV": 0.79, "largest_move_of_a_slab_atom_Å": 0.24, "wavenumbers_cm-1": "74i 45 54 59 69 78 87 87 92 105 113 137 152 172 180 198 213 229 240 244 249 260 278 291 306 324 369 383 414 426 429 434 440 522 543 580 809 826 829 879 893 898 898 904 910 944 946 955 1095 1098 1101 1102 1103 1107 1138 1149 1153 1281 1296 1304 1305 1318 1323 1325 1326 1327 1341 1343 1344 1414 1418 1419 1425 1429 1430 1432 1435 1439 1447 1456 1465 2692 2843 2846 2898 2909 2910 2914 2918 2922 2972 2977 2980 2981 2985 2987 2989 2992 3009 3012 3018 3018", "structure_Å": "Ti1 0.00 0.00 1.87; C2 2.75 2.67 3.35; H3 3.02 3.23 4.26; H4 3.23 1.67 3.40; H5 3.16 3.21 2.48; C6 1.24 2.54 3.22; H7 0.85 2.05 4.14; C8 0.54 3.88 3.07; H9 -0.51 3.73 2.79; H10 1.05 4.49 2.31; H11 0.59 4.45 4.02; O12 0.92 1.68 2.12; C13 -3.82 3.40 3.36; H14 -4.27 3.99 2.54; H15 -4.59 3.21 4.12; H16 -3.03 4.02 3.82; C17 -3.22 2.10 2.82; H18 -4.06 1.51 2.37; C19 -2.62 1.26 3.95; H20 -2.19 0.34 3.53; H21 -3.38 0.98 4.70; H22 -1.82 1.83 4.45; O23 -2.24 2.38 1.85; C24 -3.00 -2.56 3.23; H25 -3.31 -3.19 2.38; H26 -3.35 -3.06 4.15; H27 -3.49 -1.58 3.16; C28 -1.48 -2.42 3.25; H29 -1.20 -1.90 4.19; C30 -0.77 -3.77 3.23; H31 -0.99 -4.34 4.15; H32 -1.14 -4.37 2.38; H33 0.32 -3.64 3.14; O34 -1.04 -1.60 2.17; Ti(s) -2.00 1.24 0.04; Ti(s) 1.04 1.92 -0.03; Ti(s) -1.23 -1.82 -0.01; Ti(s) 1.81 -1.10 -0.08; N(s) -0.10 0.06 0.01"}}, "notes": ["Whatever has over nine atoms other than H is in a wider cell than the rest. Each energy is taken against its own cell's clean slab."], "run_times": ["a search for a fragment's poses with the learned potential PET-MAD (154 atoms): 1,753 s on 16 vCPUs (Intel Xeon).", "a search for a step's saddles with the learned potential PET-MAD (154 atoms): 3,902 s on 16 vCPUs (Intel Xeon).", "rev-vdW-DF2 search for a saddle and its ends in our DFT code, with the learned potential PET-MAD choosing the steps, 2 runs (154 atoms): 860 to 1,303 s each on 16 vCPUs (AMD EPYC).", "rev-vdW-DF2 relaxation of a slab in our DFT code (120 atoms): 53 s on 16 vCPUs (AMD EPYC).", "rev-vdW-DF2 single point on a slab in our DFT code, with a search for lower electronic states, 3 runs (120 to 154 atoms): 85 to 949 s each on 16 vCPUs (AMD EPYC, Intel Xeon).", "r²SCAN+rVV10 single point on a slab in our DFT code, with a search for lower electronic states, 2 runs (120 to 154 atoms): 270 to 297 s each on 16 vCPUs (Intel Xeon).", "optB88-vdW single point on a slab in our DFT code, with a search for lower electronic states, 2 runs (120 to 154 atoms): 54 to 63 s each on 16 vCPUs (AMD EPYC).", "RPBE single point on a slab in our DFT code, with a search for lower electronic states, 2 runs (120 to 154 atoms): 45 to 60 s each on 16 vCPUs (Intel Xeon).", "searches for saddles and their ends with a learned potential, and not DFT (154 atoms): 43 s on one shared H100.", "rev-vdW-DF2 force constants of an adsorbate by finite differences in our DFT code, 6 runs (154 atoms): 674 to 2,702 s each on 16 vCPUs (AMD EPYC, Intel Xeon)."]}